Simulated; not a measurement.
{"material": "Ni2P", "space_group": "P-62m (189)", "method": "Plane-wave PAW DFT in our DFT code, on a perfect, fully ordered crystal, which may really be disordered, or stable only at another pressure or temperature. The main method, r²SCAN, relaxed it at 0 K within its space group, and searched its primitive cell for a lower electronic or magnetic state. Its Fermi surface is in r²SCAN, PBEsol, LAK (the meta-GGA of Lebeda, Aschebrock and Kümmel) and HSE06, all from that structure and any moments, with no further search. Spin–orbit coupling is left out unless it's named. The interpolated bands were cut into sheets at a row of energies, for a thermal mean at 295 K, and Chambers's formula was summed over the electrons' semiclassical orbits on them, without magnetic breakdown. Except in any section on phonons, the scattering isn't calculated. Every state is assumed to have either the same mean free path λ or the same relaxation time, whose size then cancels from the weak-field Hall coefficient.", "definitions": "The Hall tensor R is that of E = (R B) × J, and is negative for electrons. Its mean is a third of its trace. The Hall density is 1/|eR|, from that mean, and counts the carriers only for a single round pocket. ρλ is the resistivity times an equal path, and its mean is that of the mean conductivity. The Hall mobility is the size of the mean R over the mean resistivity, so in an anisotropic metal it mixes directions. It's left out where the anisotropy is extreme, or puts it above the mobility for every choice of axes. The ballistic conductance is per area of the named plane. x lies along a, y in the plane of a and b, and z at right angles to both.", "tests": "Our tests, as shares of a Hall tensor's largest component (or of 0.5e-10 m³/C, if that is more), for assumed scattering: in the main method, finer meshes and sheets moved about 4,000 metals' tensors at 0 K by a median 0.3%, about one in 100 by over 10%, and the worst by 56%. Our own sum over the triangles stands in for the orbits where the usual sheets failed, where ρλ differs over tenfold between directions, or where the tensors at 0 and 295 K lie very far apart. In PBEsol, VASP with BoltzTraP2 repeated 131 cells of up to 8 atoms within a median 2.5% for equal paths and 5% for equal times, though a tenth were over about 20% off, and the worst 73%. The finer settings moved the mean transverse magnetoresistance at 100 T nm by a median 0.3% of itself and up to 20%, where it's over 0.001%. HSE06's k-mesh is twice as coarse as the others', and neither it nor the phonons' meshes were tested.", "lab_check": "Our Hall coefficients missed their lab check, which was fixed beforehand for equal paths. In 15 nonmagnetic compounds at room temperature, two of them silicides and none an aluminide, the main method's differed from the measured ones by a median 59%, with one sign wrong, and 5 of 14 elements' signs were wrong too. For equal times the compounds' differed by 57%, with no sign wrong. With the phonons' own scattering they differed by 39%, with no sign wrong, in the 14 that gave a value. Most of the measurements are of films or were read off figures, and three doubtful ones were left out. Other studies of three of our worst misses, which we looked for only afterwards, differ from those used by up to tenfold and lie nearer to ours, so these figures may overstate our errors up to twofold.", "series": ["The Ni–P system: Hall coefficients"], "doubts": ["Some of these results are doubtful; see the notes after them."], "with_the_phonons'_scattering": "Its phonons weren't calculated, so its stability is unchecked too.", "Hall_coefficient_at_295_K_for_assumed_scattering_1e-10_m3_C": {"r²SCAN": {"equal_mean_free_paths": {"field along a": 1.57, "field along c": 1.97, "mean": 1.7}, "equal_relaxation_times": {"field along a": 1.55, "field along c": -0.211, "mean": 0.963}}, "PBEsol": {"equal_mean_free_paths": {"field along a": 1.35, "field along c": 1.82, "mean": 1.51}, "equal_relaxation_times": {"field along a": 1.74, "field along c": -0.117, "mean": 1.12}}, "LAK": {"equal_mean_free_paths": {"field along a": 1.85, "field along c": 2.09, "mean": 1.93}, "equal_relaxation_times": {"field along a": 1.76, "field along c": -0.29, "mean": 1.07}}, "HSE06": {"equal_mean_free_paths": {"field along a": 2.02, "field along c": 0.748, "mean": 1.59}, "equal_relaxation_times": {"field along a": 2.13, "field along c": -1.07, "mean": 1.06}}}, "its_mean_for_equal_paths": {"sign": "All 4 methods with a value have it positive, though they share that assumption.", "range_across_methods_1e-10_m3_C": 0.42, "as_percent_of_their_mean_size": 25.0}, "from_that_mean": {"r²SCAN": {"sign": "as of holes", "Hall_density_1e22_per_cm3": 3.67, "Hall_density_per_atom": 0.399, "Hall_mobility_for_each_nm_of_path_cm2_V_s": 1.41}, "PBEsol": {"sign": "as of holes", "Hall_density_1e22_per_cm3": 4.14, "Hall_density_per_atom": 0.451, "Hall_mobility_for_each_nm_of_path_cm2_V_s": 1.32}, "LAK": {"sign": "as of holes", "Hall_density_1e22_per_cm3": 3.23, "Hall_density_per_atom": 0.352, "Hall_mobility_for_each_nm_of_path_cm2_V_s": 1.49}, "HSE06": {"sign": "as of holes", "Hall_density_1e22_per_cm3": 3.92, "Hall_density_per_atom": 0.426, "Hall_mobility_for_each_nm_of_path_cm2_V_s": 1.14}}, "by_band_in_r²SCAN_for_equal_paths": {"about": "The bands near the Fermi level, upwards in energy, but for those with next to no part. Two that a screw axis sticks together on a face of the zone count as one.", "bands": [{"percent_of_the_conductivity": 28.5, "part_of_the_mean_Hall_coefficient_1e-10_m3_C": 2.86}, {"percent_of_the_conductivity": 66.5, "part_of_the_mean_Hall_coefficient_1e-10_m3_C": -0.54}, {"percent_of_the_conductivity": 5.0, "part_of_the_mean_Hall_coefficient_1e-10_m3_C": -0.618}]}, "magnetoresistance": {"about": "The rise of the resistivity in a field, in % and to no finer than 0.001, for equal paths. It depends only on the field times the path. A mean is over fields and currents along x, y and z. These values have no lab check.", "transverse_mean": {"r²SCAN": {"100 T nm": 1.8, "1000 T nm": 50.0}, "PBEsol": {"100 T nm": 1.9, "1000 T nm": 51.0}, "LAK": {"100 T nm": 1.7, "1000 T nm": 47.0}, "HSE06": {"100 T nm": 1.4, "1000 T nm": 37.0}}, "longitudinal_mean": {"r²SCAN": {"100 T nm": 0.88, "1000 T nm": 20.0}, "PBEsol": {"100 T nm": 0.95, "1000 T nm": 20.0}, "LAK": {"100 T nm": 0.84, "1000 T nm": 20.0}, "HSE06": {"100 T nm": 0.73, "1000 T nm": 19.0}}, "in_r²SCAN_at_100_T_nm": {"field along x": {"current along x": 0.82, "current along y": 1.5, "current along z": 2.8}, "field along y": {"current along x": 1.5, "current along y": 0.8, "current along z": 2.9}, "field along z": {"current along x": 1.1, "current along y": 1.1, "current along z": 1.0}}}, "Fermi_surface": {"r²SCAN": {"rho_lambda_1e-16_ohm_m2": {"along a": 11.8, "along c": 12.8, "mean": 12.1}, "mean_speed_1e5_m_s": 3.59, "ballistic_conductance_1e15_S_m2": {"(0001)": 0.616, "(10-10)": 0.624, "(11-20)": 0.64, "(10-11)": 0.607}}, "PBEsol": {"rho_lambda_1e-16_ohm_m2": {"along a": 11.5, "along c": 11.3, "mean": 11.4}, "mean_speed_1e5_m_s": 3.49, "ballistic_conductance_1e15_S_m2": {"(0001)": 0.686, "(10-10)": 0.65, "(11-20)": 0.666, "(10-11)": 0.655}}, "LAK": {"rho_lambda_1e-16_ohm_m2": {"along a": 12.3, "along c": 14.7, "mean": 13.0}, "mean_speed_1e5_m_s": 3.56, "ballistic_conductance_1e15_S_m2": {"(0001)": 0.545, "(10-10)": 0.592, "(11-20)": 0.608, "(10-11)": 0.555}}, "HSE06": {"rho_lambda_1e-16_ohm_m2": {"along a": 13.3, "along c": 15.6, "mean": 14.0}, "mean_speed_1e5_m_s": 5.11, "ballistic_conductance_1e15_S_m2": {"(0001)": 0.496, "(10-10)": 0.542, "(11-20)": 0.562, "(10-11)": 0.52}}}, "at_0_K": {"Hall_coefficient_1e-10_m3_C": {"r²SCAN": {"equal_mean_free_paths": {"field along a": 1.1, "field along c": 1.8, "mean": 1.33}, "equal_relaxation_times": {"field along a": 1.38, "field along c": -0.181, "mean": 0.862}}}, "largest_change_of_a_component_with_finer_meshes_and_sheets_in_r²SCAN": {"equal_mean_free_paths": {"1e-10_m3_C": 0.002, "percent_of_the_largest_component": 0.1}, "equal_relaxation_times": {"1e-10_m3_C": 0.002, "percent_of_the_largest_component": 0.1}}}, "copper_calculated_likewise": {"Hall_coefficient_at_295_K_1e-10_m3_C": {"with_the_phonons'_scattering": {"r²SCAN": -0.399, "PBEsol": -0.389, "RPBE": -0.477}, "equal_mean_free_paths": {"r²SCAN": -0.357, "PBEsol": -0.358, "LAK": -0.35, "HSE06": -0.375}, "equal_relaxation_times": {"r²SCAN": -0.452, "PBEsol": -0.453, "LAK": -0.444, "HSE06": -0.472}}, "transverse_magnetoresistance_at_100_T_nm_percent": {"r²SCAN": 0.027, "PBEsol": 0.027, "LAK": 0.027, "HSE06": 0.028}}, "structure_in_r²SCAN": {"conventional_cell": {"lengths_A": [5.8114, 5.8114, 3.351], "angles_deg": [90.0, 90.0, 120.0]}, "primitive_vectors_A": [[5.8114, 0.0, 0.0], [-2.9057, 5.0328, 0.0], [0.0, 0.0, 3.351]], "fractional_sites": [["Ni", 0.4005, 0.0, 0.0], ["Ni", 0.0, 0.4005, 0.0], ["Ni", 0.5995, 0.5995, 0.0], ["Ni", 0.741, 0.0, 0.5], ["Ni", 0.0, 0.741, 0.5], ["Ni", 0.259, 0.259, 0.5], ["P", 0.0, 0.0, 0.0], ["P", 0.3333, 0.6667, 0.5], ["P", 0.6667, 0.3333, 0.5]]}, "notes_on_the_results": {"doubts": ["In HSE06 the program warned of a possible lower state, with a gap or unpaired spins, though true metals can get that warning too. None was searched for.", "For a field along at least one axis, the Hall coefficient's sign depends on the scattering."]}, "run_times": ["r²SCAN relaxation of the crystal, with a search for lower electronic states, in our DFT code (9 atoms): 79 s on 32 vCPUs (AMD EPYC).", "r²SCAN Fermi sheets at 295 K, with their orbits in a magnetic field, in our DFT code (9 atoms): 299 s on 16 vCPUs (AMD EPYC).", "r²SCAN Fermi sheets at 0 K, with their orbits in a magnetic field, in our DFT code, 2 runs (9 atoms): 57 to 72 s each on 16 vCPUs (Intel Xeon).", "PBEsol Fermi sheets at 295 K, with their orbits in a magnetic field, in our DFT code (9 atoms): 101 s on 16 vCPUs (AMD EPYC).", "LAK Fermi sheets at 295 K, with their orbits in a magnetic field, in our DFT code (9 atoms): 120 s on 16 vCPUs (AMD EPYC).", "HSE06 Fermi sheets at 295 K, with their orbits in a magnetic field, in our DFT code (9 atoms): 279 s on 16 vCPUs (Intel Xeon)."]}